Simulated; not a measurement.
{"formula": "Li3TaO4", "space_group": "C2/m", "property": "infrared spectrum", "method": {"name": "r²SCAN, from the harmonic vibrations at Γ and the Born charges", "program": "dft", "known_error": "In our tests of r²SCAN on 200 measured infrared and Raman lines of 41 crystals, half of the frequencies were within 1.6% and nine in ten within 7%, soft ones worst, but no intensity was compared with a measurement."}, "notes": ["By symmetry, the optical modes are 6Ag + 3Bg, seen in Raman spectra alone; and 4Au + 8Bu, seen in infrared spectra alone.", "Only a few kinds of bond are examined in naming a mode's motion, so it may also stretch others.", "The lines are at their harmonic, transverse frequencies. Stability away from Γ wasn't calculated. Intensities are areas, averaged over directions and for a mole of the formula as it's written. A relative one has the largest as 100, and is null where symmetry forbids the line. Brackets give the direction of the field that is absorbed. Only the main shares of the kinetic energy are given.", "The values leave out spin–orbit coupling.", "The remaining notes are on the crystal's structure and ground state.", "In a wide-gap oxide of Ti, V, Nb, Ta, Mo or W, the gap in r²SCAN is typically 0 to 15% below the measured edge of absorption, by our tests."], "caution": "Some of these results are doubtful; see the notes after them.", "values": {"infrared_active_lines": 12, "strongest_line_cm-1": 346, "its_intensity_km_per_mol": 1044, "total_intensity_km_per_mol": 6674, "highest_polar_longitudinal_frequency_cm-1": 826, "lines": [{"frequency_cm-1": 100, "symmetry": "Au (∥ b)", "relative_intensity": 80, "raman_active": false, "kinetic_energy": "O 52%, Ta 31%, Li 17%"}, {"frequency_cm-1": 206, "symmetry": "Bu (⊥ b)", "relative_intensity": 10, "raman_active": false, "kinetic_energy": "Li 70%, O 18%"}, {"frequency_cm-1": 241, "symmetry": "Bu (⊥ b)", "relative_intensity": 25, "raman_active": false, "kinetic_energy": "Li 69%, O 21%", "motion": "stretches Li–O"}, {"frequency_cm-1": 242, "symmetry": "Ag", "relative_intensity": null, "raman_active": true, "kinetic_energy": "O 95%"}, {"frequency_cm-1": 260, "symmetry": "Au (∥ b)", "relative_intensity": 59, "raman_active": false, "kinetic_energy": "Li 82%, O 17%", "motion": "stretches Li–O"}, {"frequency_cm-1": 269, "symmetry": "Au (∥ b)", "relative_intensity": 99, "raman_active": false, "kinetic_energy": "Li 83%, O 17%", "motion": "stretches Li–O"}, {"frequency_cm-1": 294, "symmetry": "Bg", "relative_intensity": null, "raman_active": true, "kinetic_energy": "Li 79%, O 21%"}, {"frequency_cm-1": 295, "symmetry": "Bu (⊥ b)", "relative_intensity": 77, "raman_active": false, "kinetic_energy": "O 60%, Li 30%", "motion": "stretches Li–O"}, {"frequency_cm-1": 332, "symmetry": "Bg", "relative_intensity": null, "raman_active": true, "kinetic_energy": "O 80%, Li 20%", "motion": "stretches Li–O"}, {"frequency_cm-1": 346, "symmetry": "Bu (⊥ b)", "relative_intensity": 100, "raman_active": false, "kinetic_energy": "O 56%, Li 41%", "motion": "stretches Li–O"}, {"frequency_cm-1": 352, "symmetry": "Ag", "relative_intensity": null, "raman_active": true, "kinetic_energy": "Li 93%", "motion": "stretches Li–O"}, {"frequency_cm-1": 378, "symmetry": "Au (∥ b)", "relative_intensity": 27, "raman_active": false, "kinetic_energy": "O 90%", "motion": "stretches Ta–O and Li–O"}, {"frequency_cm-1": 426, "symmetry": "Bu (⊥ b)", "relative_intensity": 40, "raman_active": false, "kinetic_energy": "O 55%, Li 43%"}, {"frequency_cm-1": 431, "symmetry": "Ag", "relative_intensity": null, "raman_active": true, "kinetic_energy": "Li 69%, O 31%", "motion": "stretches Li–O"}, {"frequency_cm-1": 483, "symmetry": "Ag", "relative_intensity": null, "raman_active": true, "kinetic_energy": "O 74%, Li 26%"}, {"frequency_cm-1": 496, "symmetry": "Bu (⊥ b)", "relative_intensity": 14, "raman_active": false, "kinetic_energy": "Li 70%, O 19%"}, {"frequency_cm-1": 509, "symmetry": "Bg", "relative_intensity": null, "raman_active": true, "kinetic_energy": "O 99%", "motion": "stretches Ta–O"}, {"frequency_cm-1": 526, "symmetry": "Bu (⊥ b)", "relative_intensity": 52, "raman_active": false, "kinetic_energy": "O 58%, Li 34%"}, {"frequency_cm-1": 616, "symmetry": "Bu (⊥ b)", "relative_intensity": 54, "raman_active": false, "kinetic_energy": "O 66%, Li 26%", "motion": "stretches Ta–O"}, {"frequency_cm-1": 620, "symmetry": "Ag", "relative_intensity": null, "raman_active": true, "kinetic_energy": "O 93%", "motion": "stretches Ta–O"}, {"frequency_cm-1": 761, "symmetry": "Ag", "relative_intensity": null, "raman_active": true, "kinetic_energy": "O 100%", "motion": "stretches Ta–O"}]}, "structure": {"cell": {"a": 9.82, "b": 3.041, "c": 5.113, "beta": 102.5}, "sites": [["Li", "2a", 0, 0, 0], ["Li", "4i", 0.2486, 0, 0.7925], ["Ta", "2d", 0, 0.5, 0.5], ["O", "4i", 0.1119, 0, 0.3907], ["O", "4i", 0.38, 0, 0.1451]], "relaxed_in": "r²SCAN", "starting_structure": "a calculated one from the Open Quantum Materials Database"}, "ground_state": {"method": "r²SCAN", "program": "dft", "energy_above_hull_meV_per_atom": 60, "magnetic_order": "none"}, "notes_on_the_results": {"notes": ["The second strongest line, at 269 cm⁻¹, is 99% as strong as the strongest, so a small error could make them change places.", "The Born charges, as means over directions and each element's atoms, are 1.12 for Li, 5.71 for Ta and −2.27 for O. A line's dipole needn't follow from the mean Born charges, since their principal values run from 0.55 to 1.49 for Li, from 3.59 to 7.74 for Ta and from −3.71 to −1.32 for O.", "The remaining notes are on the crystal's structure and ground state.", "The crystal lies 60 meV per atom above another structure of this formula, a measured one (COD 2202041) in space group C2/c."]}, "run_times": {"this_property": ["r²SCAN DFPT Γ-point phonons, permittivity and Born charges with their ground state (8 atoms, 128 k-points, further k-points of its own for the field's response): 11 s on 16 vCPUs (Intel Xeon)."]}}